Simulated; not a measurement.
{"formula": "La3YO6", "space_group": "Ia-3", "property": "point defect", "of": {"defect": "Mg on Y's site"}, "method": {"name": "r²SCAN supercell at one k-point, searched from several starting structures in PBEsol, corrected for its size, and set against HSE06's band edges, with the energies of the states that are stable or nearly so from a larger supercell of 160 atoms", "program": "VASP 6.6.1, with our DFT code for the band edges and the permittivity, and pydefect 0.10.1 for the correction", "known_error": "Twenty-four acceptors' levels were 0.26 eV from measured ones on average, and mostly too deep, and localised holes were up to 0.8 eV too deep; formation energies were 0.5 eV off for Schottky and Frenkel pairs, nearly all in halides, and a like calculation of neutral oxygen vacancies was 0.8 eV off; those tests had no larger supercell, with which 21 acceptors' error fell from 0.22 to 0.16 eV."}, "notes": ["The remaining notes are on the crystal's structure and ground state.", "The gap in r²SCAN is typically 20 to 30% too narrow, by our tests."], "caution": "Some of these results are doubtful; see the notes after them.", "values": {"host_band_gap_eV": 4.52, "stable_charges": [1, 0, -1], "further_charges_may_be_stable": true, "transition_levels": [{"charges": "+1/0", "above_valence_band_eV": null, "below_conduction_band_eV": null}, {"charges": "0/-1", "above_valence_band_eV": 1.05, "below_conduction_band_eV": 3.47, "kind": "hole localised at the defect"}], "formation_energy_with_fermi_level_at_valence_band_top_eV": {"+1": 1.81, "0": 2.66, "-1": 3.71}, "formation_energy_with_fermi_level_in_mid_gap_eV": 1.45, "growth_for_these_energies": {"favours_the_defect": "most", "chemical_potentials_from_elements_at_0_K_eV": {"Mg": -4.85, "Y": -8.03}, "in_equilibrium_with": ["the phases into which the crystal would decompose, in its place", "O₂ gas at 1000 K and 1 bar", "solid Y₂O₃ from the Materials Project", "solid MgO from the Materials Project"]}, "unpaired_electrons": {"+1": 0, "0": 1, "-1": 0}, "capture_of_a_carrier": {"charge_before": 0, "captures": "electron", "zero_phonon_line_eV": 3.47, "relaxation_energy_eV": 1.32, "mean_phonon_energy_meV": 49, "huang_rhys_factor": 27.2, "classical_barrier_to_nonradiative_capture_eV": 0.88, "emission_peak_if_radiative_eV": 2.15, "emission_width_at_300_K_eV": 0.7}}, "structure": {"cell": {"a": 11.192}, "sites": [["La", "24d", 0.2815, 0, 0.25], ["Y", "8a", 0, 0, 0], ["O", "48e", 0.0954, 0.1343, 0.6266]], "relaxed_in": "r²SCAN", "starting_structure": "an ordered model of a disordered alloy, made by putting other elements into a structure from the Materials Project or the Crystallography Open Database and relaxing it with the learned potential PET-OMat"}, "ground_state": {"method": "r²SCAN", "program": "our DFT code", "energy_above_hull_meV_per_atom": 23, "magnetic_order": "none"}, "notes_on_the_results": {"notes": ["Charges from +3 to −1 were calculated, in a supercell of 80 atoms whose images lie 11.2 Å apart. There, at one mean-value k-point, away from Γ, VASP relaxed 18 defect structures with PBEsol, and then, with r²SCAN, the best at each charge that the defect held. A relaxation stops, often at its first step in the second functional, once it is predicted to gain under 4 meV more in the first or 8 meV in the second, and that gain is counted. One that runs out of steps may have up to 50 meV left. The size correction (after Kumagai and Oba) uses a static permittivity of 16.4.", "Aligned by the mean electrostatic potential, HSE06's valence-band top lies 0.69 eV below r²SCAN's, and its conduction-band bottom 0.33 eV above r²SCAN's, whose gap is 3.50 eV with the supercell's settings. Unless it is said below, a deep level stays put while those edges move, so its depth changes by that edge's shift.", "With r²SCAN, VASP also relaxed the states that are stable or nearly so in a larger supercell, of 160 atoms whose images lie 15.8 Å apart, and corrected them likewise. That changed their energies by −0.01 eV at +1, −0.05 eV at 0 with the hole trapped and +0.01 eV at −1. The results include those changes, while the structures, the relaxation that follows a capture and any other state's energy are the first cell's. Counting from the valence-band top, the first cell alone gave (+1/0) at 0.88 eV; (0/−1) at 1.00 eV.", "The level (+1/0) isn't settled, since if the localised hole comes out too deep, it comes out too near the valence band. The crossing (+1/−1) doesn't depend on that, and lies 0.95 eV above the valence-band top. At the level (0/−1) the hole is localised on a pair of O that were 3.04 Å apart. Its energy is taken from the orbital that it empties, in the distorted cell with that orbital filled, since r²SCAN would spread it out, and moves with the valence-band top from r²SCAN to HSE06.", "At a charge of −1, it has 3 O at 2.10 Å, where Y had 6 O at 2.33 Å (of which 3 O are now 2.64 to 2.70 Å away), and lies 0.3 Å off the site. At a charge of +1, it has 6 O at 2.05 to 2.49 Å, where Y had 6 O at 2.33 Å, and lies 0.4 Å off the site, and 2 O atoms have moved 0.7 to 0.8 Å towards the defect's site, and two O have formed a bond of 1.55 Å. At a charge of 0 the defect has the localised hole. It is shared by two O, which close from 3.04 to 2.49 Å and hold 47% and 37% of its orbital.", "These energies put the crystal 23 meV per atom above its competing phases of other formulas, which is within the functional's error, so it is taken as level with them, which narrows the chemical potentials' range or fixes them.", "At a charge of 0 the defect can capture an electron from the conduction-band bottom, which frees 3.47 eV. The atoms then move, by 3.8 amu^½ Å in mass-weighted distance, and give 1.32 eV to phonons, so the emission peaks at 2.15 eV. Of that relaxation, 0.32 eV is the correction for the cell's size, mostly for the ions' polarisation beyond it. The motion and its forces are only those within the cell. By the forces that set off that motion, the phonons' mean energy is 49 meV, and so the Huang–Rhys factor is 27. That makes the band 0.60 eV wide at half its height in the cold, and 0.70 eV at 300 K. The two states' parabolas cross 0.88 eV up, which is the classical barrier to capture without light. Any error in HSE06's gap passes into these energies. Stiff modes rule the phonons' mean energy, so the Huang–Rhys factor is a lower bound. In our tests in GaN, this method's emission peaks were 0.15 to 0.9 eV too low.", "Much of the conduction-band bottom lies on La, whose 4f levels r²SCAN misplaces, so the defect's levels are less sure than usual.", "These further numbers aren't settled. A state at a charge of +2 isn't counted, since this method can't put a further, loosely held hole on the same footing as the trapped first one. If it is counted, then by r²SCAN's own states, at +3, +2, +1 and −1, without the trapped one, (+2/+1) lies 0.54 eV above the valence-band top.", "By this method a hole also traps itself in the perfect crystal, by 0.32 eV, so no more than the rest of its depth binds it to the defect.", "These numbers aren't settled, and are only for information. Counted from the valence-band top, the runs put the level (+1/0) at 0.85 eV.", "O₂ is taken as no richer than at 1000 K and 1 bar, and all else is at 0 K. With the Fermi level less than 0.81 eV below the conduction-band bottom its energy is below zero, so it would form until it had pushed the Fermi level back.", "The charge 0 is stable by only 0.10 eV, which is within this method's error, so it may not be stable at all. This Mg has no valence electron left to give once the defect's charge is −1, so at +1 the further holes are on the host's atoms. Only the nearest neighbours are listed, so longer bonds may be left out. HSE06 often makes so wide a gap too narrow, by a few tenths of an eV or, in the widest, by over 2 eV, so levels may lie further from one edge or both than is given, and one just inside the true gap may be missed. The edges' error also passes into the formation energies of charged states, and of those with a shallow or localised carrier.", "The remaining notes are on the crystal's structure and ground state.", "Another structure of this formula, one built by analogy in space group R-3, lies 20 meV per atom below the crystal."]}, "run_times": {"this_property": ["Our DFT code, r²SCAN single point (40 atoms, 3×3×3 k-mesh): 16 s on 4 vCPUs (AMD EPYC).", "Our DFT code, HSE06 single point with band energies (40 atoms, 2×2×2 k-mesh, bands at 1 k-point): 2.9 min on 16 vCPUs (AMD EPYC).", "Our DFT code, r²SCAN single point with band energies (40 atoms, 3×3×3 k-mesh, bands at 4 k-points): 8 s on 16 vCPUs (AMD EPYC).", "Our DFT code, r²SCAN DFPT Γ-point phonons, permittivity and Born charges with their ground state (40 atoms, 3×3×3 k-mesh, further k-points of its own for the field's response): 2.1 min on 16 vCPUs (AMD EPYC).", "pydefect, finite-size charge corrections, 33 runs: 2 to 7 s each on 4 vCPUs (AMD EPYC), summing to 2.0 min.", "Its runs, timed or not, include those on the perfect crystal, and any on an element, but not those behind its hull of competing phases."]}}